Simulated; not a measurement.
{"formula": "FrH2AsO4", "space_group": "Fdd2", "property": "spin–orbit splittings at the band edges", "method": {"name": "r²SCAN with spin–orbit coupling", "program": "dft", "known_error": "In our tests on 11 semiconductors with no atom heavier than tellurium, r²SCAN's split-off energies were typically 5% under the measured ones (in Carrier and Wei, arXiv:cond-mat/0403409), while its gaps are usually too narrow, and its spin splittings have had only one test against measurement (Sakano et al., arXiv:1205.3005)."}, "notes": ["The bands, and so the gap, were made self-consistent with spin–orbit coupling, with no atom moved.", "Coordinates of k are in the reciprocal axes of the conventional cell.", "The remaining notes are on the crystal's structure and ground state.", "Nearly all the compounds of Fr from which the hull is built are copies of like elements' compounds, so a missing competing phase is likelier than usual.", "The gap in r²SCAN is typically 20 to 30% too narrow, by our tests."], "structure": {"cell": {"a": 11.194, "b": 11.837, "c": 8.066}, "sites": [["Fr", "8a", 0, 0, 0], ["H", "16b", 0.073, 0.2067, 0.6346], ["As", "8a", 0, 0, 0.5195], ["O", "16b", 0.0247, 0.3831, 0.1279], ["O", "16b", 0.1196, 0.0242, 0.3871]], "relaxed_in": "r²SCAN", "starting_structure": "a guess, made by putting other elements into another crystal's structure, with its cell estimated from like compounds, by learned potentials and a fit to DFT's volumes"}, "values": {"r²SCAN_gap_without_the_coupling_eV": 4.64, "r²SCAN_gap_with_the_coupling_eV": 4.63, "valence_top_at": "near k = (0, 0.08, 0)", "conduction_bottom_at": "Γ", "valence_spin_splitting_meV": 7, "valence_spin_splitting_coefficient_α_eV_Å": 0.08, "conduction_spin_splitting_meV": 0, "conduction_spin_splitting_coefficient_α_eV_Å": "under 0.05"}, "ground_state": {"method": "r²SCAN", "program": "dft", "energy_above_hull_meV_per_atom": 0, "magnetic_order": "none"}, "notes_on_the_results": {"notes": ["Without the coupling, neither edge is a threefold level that lies clear of the other bands, so no split-off energy is given.", "Spins at the valence edge: the band's two branches lie 6.9 meV apart. The edge lies 0.044 Å⁻¹ from Γ, where time reversal makes them meet, and 1.9 meV higher than the band there. Near Γ they part by 2αk, with a linear coefficient α of 0.08 eV Å along [0 1 0] and next to nothing across it. The spins keep mostly to one axis, along [1 0 0]. Their component along it makes up 100% of their squared length, with each direction of k weighted by its splitting squared. Rashba's pattern makes up 47% of the spins' squared length, with the same weights.", "Spins at the conduction edge: the band's two branches lie within 1 meV of each other. Near Γ they have no splitting that is linear in k, or one with a coefficient under 0.05 eV Å. The fit gives about 0.006, which is too small to be resolved here."]}, "run_times": {"this_property": ["r²SCAN+SOC single point with band energies (16 atoms, 32 k-points, with a search for the band edges over many further k-points): 4.1 min on 16 vCPUs (Intel Xeon)."]}}